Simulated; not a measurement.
{"formula": "Mg30CrVO32", "space_group": "P4/mmm", "property": "refractive index and optical absorption", "method": {"name": "r²SCAN+U by independent particles, moved to HSE06's gap, without excitons, local fields, phonons or spin–orbit coupling", "program": "dft", "known_error": "We have no test on magnets, and in our tests on 54 other crystals with direct gaps over 1.2 eV, it missed the refractive index measured below the gap by 3% on average."}, "notes": ["In a magnet one shift for all transitions is crude, and those within an ion's own shell, which colour many such crystals, are missing.", "The onsets share the error of HSE06's gap. In our tests on 44 magnetic insulators of 3d metals, HSE06 missed the measured gap, mostly an edge of absorption, by 0.7 eV on average, and was usually too wide.", "The remaining notes are on the crystal's structure and ground state.", "In our tests on oxides, the gap in r²SCAN with a U missed measured ones by 0.5 eV on average, and was about as often too wide as too narrow.", "r²SCAN+U can choose the wrong magnetic order, or give one to a crystal that really has none."], "caution": "The crystal's structure or ground state is in some doubt; see the notes after the results.", "structure": {"cell": {"a": 8.408, "c": 8.485}, "sites": [["Mg", "1a", 0, 0, 0], ["Mg", "1c", 0.5, 0.5, 0], ["Mg", "2e", 0, 0.5, 0.5], ["Mg", "2f", 0, 0.5, 0], ["Mg", "4j", 0.2501, 0.2501, 0], ["Mg", "4k", 0.25, 0.25, 0.5], ["Mg", "8s", 0.2492, 0, 0.2479], ["Mg", "8t", 0.2493, 0.5, 0.2494], ["Cr", "1b", 0, 0, 0.5], ["V", "1d", 0.5, 0.5, 0.5], ["O", "2g", 0, 0, 0.2344], ["O", "2h", 0.5, 0.5, 0.246], ["O", "4i", 0, 0.5, 0.2504], ["O", "4l", 0.2528, 0, 0], ["O", "4m", 0.2496, 0, 0.5], ["O", "4n", 0.2501, 0.5, 0], ["O", "4o", 0.2452, 0.5, 0.5], ["O", "8r", 0.2501, 0.2501, 0.2506]], "relaxed_in": "r²SCAN+U (U = 1 eV on Cr and 1 eV on V)", "starting_structure": "a calculated one from the Materials Project"}, "values": {"refractive_index_at_long_wavelengths": 1.7, "electronic_permittivity": 2.89, "refractive_index_at_589_nm": 1.71, "refractive_index_at_589_nm_by_polarisation": {"across c": 1.71, "along c": 1.72}, "birefringence_at_long_wavelengths": 0.001, "birefringence_at_589_nm": 0.001, "abbe_number": 66, "onset_of_direct_absorption_at_1_per_μm_eV": 5.31, "onset_above_band_gap_eV": 2.46, "onset_of_direct_absorption_at_10_per_μm_eV": 7.23, "direct_absorption_at_589_nm_per_μm": 0, "efficiency_of_an_ideal_solar_cell_0.5_μm_thick_by_direct_absorption_percent": 0.1}, "ground_state": {"method": "r²SCAN+U", "program": "dft", "energy_above_hull_meV_per_atom": 22, "magnetic_order": "ferrimagnetic", "kind_of_order_is_decided_in_this_method": false}, "notes_on_the_results": {"notes": ["Every transition is moved up by 1.33 eV, which makes the least direct gap 2.90 eV, as in HSE06. The band gap in HSE06 is 2.85 eV, and without phonons nothing is absorbed between the two. The calculated cell is nearly 32 copies of a smaller one, whose bands it folds together, so the least direct gap here may be an indirect gap of that smaller cell.", "The transition across r²SCAN+U's least direct gap, at Z in this cell's folded zone, is forbidden or nearly so: its Kane energy 2|p|²/m is under 0.01 eV. No transition at that point up to 3.0 eV higher has a mean Kane energy of 1 eV.", "Direct absorption that is under 1 per μm, but can still matter in a thick piece, begins at the least direct gap of 2.90 eV.", "Some polarisation reaches 1 per μm at 5.30 eV, and each has done so by 5.76 eV. But they don't all reach it at once until 6.86 eV. By axis, it is first reached at 5.30 eV across c and 5.75 eV along c.", "Sunlight (AM1.5G) offers 2.7 mA/cm² above the band gap of 2.85 eV, of which a film 500 nm thick on a mirror, with no reflection at its front, absorbs 0.1 by direct transitions. With only the radiative loss of a perfect absorber with that gap, a film's efficiency would be 0.1%.", "The remaining notes are on the crystal's structure and ground state.", "The lowest calculated mixture of competing phases rests on the fitted energy of Cr, with which that metal's compounds are usually off by 0.1 eV for each of its atoms, and seldom by over 0.3. Alloys and other metal-rich compounds of Cr are left out in r²SCAN+U, and one of them might lower the mixture.", "The magnetic order is undecided, since the lowest states are too close to rank with confidence."]}, "run_times": {"this_property": ["HSE06 single point with band energies (64 atoms, 8 k-points, bands at 3 k-points, spin-polarised): 99 s on 32 vCPUs (Intel Xeon).", "r²SCAN+U single point with independent-particle optics (64 atoms, 150 k-points, 419 bands, k·p interpolation between the k-points, spin-polarised): 6.8 min on 16 vCPUs (Intel Xeon).", "r²SCAN+U single point with independent-particle optics (64 atoms, 150 k-points, 1 k-point for the optics, 92 empty bands, spin-polarised): 82 s on 16 vCPUs (AMD EPYC).", "Together these used 3.0 vCPU-hours."]}}